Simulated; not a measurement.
{"formula": "Mn3Pt4Zn", "space_group": "Pmmm", "property": "electric field gradients and quadrupole couplings", "method": {"name": "r²SCAN", "program": "dft", "known_error": "These runs use the DFT code's usual PAW data, as the ground state did."}, "notes": ["The gradients are for atoms at rest. Vzz is the tensor's principal value of largest size. A coupling is the size of eQVzz/h, for the isotope's tabulated quadrupole moment Q (Stone, IAEA, INDC(NDS)-0833, 2021). A site's number counts its element's sites in the structure's order.", "Spin–orbit coupling is left out, which can move the gradients at and beside Pt. In our tests it moved some heavy elements' by next to nothing, and Bi's in Bi₂Se₃ by over half.", "The gradients are those of the magnetic state, whose order, uneven filling of the orbitals or slight distortion can give a site a gradient or an asymmetry that the structure's symmetry forbids. Where it makes a site's atoms differ, the largest is given. An NQR line leaves out the hyperfine field of that order, which would split it.", "The remaining notes are on the crystal's structure and ground state.", "r²SCAN can give a metal moments that are too large, or that the real one lacks, and can choose the wrong order.", "r²SCAN's large moments on Mn made several metals' volumes over 5% too large in our tests."], "caution": "Some of these results are doubtful; see the notes after them.", "structure": {"cell": {"a": 3.614, "b": 4.029, "c": 8.029}, "sites": [["Mn", "1a", 0, 0, 0], ["Mn", "2r", 0, 0.5, 0.2493], ["Pt", "1f", 0.5, 0.5, 0], ["Pt", "1h", 0.5, 0.5, 0.5], ["Pt", "2s", 0.5, 0, 0.2495], ["Zn", "1c", 0, 0, 0.5]], "relaxed_in": "r²SCAN", "starting_structure": "a calculated one from the Alexandria database"}, "values": {"sites": {"Mn1": {"Vzz_1e21_V_per_m2": -1.64, "asymmetry": 0.27, "isotope": "55Mn", "quadrupole_coupling_size_MHz": 13.1, "highest_NQR_line_MHz": 3.87}, "Mn2": {"Vzz_1e21_V_per_m2": -2.42, "asymmetry": 0.03, "isotope": "55Mn", "quadrupole_coupling_size_MHz": 19.3, "highest_NQR_line_MHz": 5.8}, "Pt1": {"Vzz_1e21_V_per_m2": 14.1, "asymmetry": 0.16, "Vzz_axis": "along a"}, "Pt2": {"Vzz_1e21_V_per_m2": 18.0, "asymmetry": 0.52, "Vzz_axis": "along a"}, "Pt3": {"Vzz_1e21_V_per_m2": 16.1, "asymmetry": 0.38, "Vzz_axis": "along a"}, "Zn": {"Vzz_1e21_V_per_m2": -1.27, "asymmetry": 0.2, "isotope": "67Zn", "quadrupole_coupling_size_MHz": 3.74, "highest_NQR_line_MHz": 1.11}}}, "ground_state": {"method": "r²SCAN", "program": "dft", "energy_above_hull_meV_per_atom": 12, "magnetic_order": "ferrimagnetic"}, "notes_on_the_results": {"notes": ["By Löwdin's projections in the DFT code, Pt1's d orbitals hold 9.15 electrons, and dxy + dx²−y² − (dxz + dyz)/2 − dz² is −0.05, with z along the axis of Vzz; Pt2's d orbitals hold 9.22 electrons, and dxy + dx²−y² − (dxz + dyz)/2 − dz² is −0.06, with z along the axis of Vzz; Pt3's d orbitals hold 9.18 electrons, and dxy + dx²−y² − (dxz + dyz)/2 − dz² is −0.05, with z along the axis of Vzz. These counts move charge from anions to cations, so they compare only between sites with like neighbours, and to about 0.03 electron. A positive imbalance makes Vzz more positive, but uneven p orbitals, which aren't counted, often outweigh it.", "The gradient at Pt1, Pt2 and Pt3 is what is left of large parts that cancel.", "At Mn1, Mn2 and Zn, a coarser mesh of k-points may change the gradient by up to a quarter, or by 0.04 × 10²¹ V/m² where it is small.", "We haven't compared a gradient at Pt1, Pt2 and Pt3 with measurement, so the known error doesn't cover it."]}, "run_times": {"this_property": ["r²SCAN single point with electric field gradients (8 atoms, 3,360 k-points, spin-polarised): 3.2 min on 16 vCPUs (Intel Xeon).", "r²SCAN single point with electric field gradients on a coarser k-mesh as a check (8 atoms, 1,584 k-points, spin-polarised): 73 s on 16 vCPUs (Intel Xeon).", "r²SCAN single point (8 atoms, 720 k-points, spin-polarised): 75 s on 16 vCPUs (Intel Xeon).", "Together these used 90 vCPU-minutes."]}}